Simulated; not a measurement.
{"formula": "Rb2AuF6", "space_group": "C2/m", "property": "electric field gradients and quadrupole couplings", "method": {"name": "r²SCAN", "program": "dft", "known_error": "These runs use the DFT code's usual PAW data, as the ground state did."}, "notes": ["The gradients are for atoms at rest. Vzz is the tensor's principal value of largest size. A coupling is the size of eQVzz/h, for the isotope's tabulated quadrupole moment Q (Stone, IAEA, INDC(NDS)-0833, 2021). A site's number counts its element's sites in the structure's order.", "Spin–orbit coupling is left out, which can move the gradients at and beside Au. In our tests it moved some heavy elements' by next to nothing, and Bi's in Bi₂Se₃ by over half.", "The gradients are those of the magnetic state, whose order, uneven filling of the orbitals or slight distortion can give a site a gradient or an asymmetry that the structure's symmetry forbids. Where it makes a site's atoms differ, the largest is given. An NQR line leaves out the hyperfine field of that order, which would split it.", "The remaining notes are on the crystal's structure and ground state.", "r²SCAN can choose the wrong magnetic order, or give one to a crystal that really has none."], "caution": "The crystal's structure or ground state is in some doubt; see the notes after the results.", "values": {"sites": {"Rb": {"Vzz_1e21_V_per_m2": 1.01, "asymmetry": 0.07, "isotope": "87Rb", "quadrupole_coupling_size_MHz": 3.26, "highest_NQR_line_MHz": 1.63}, "Au": {"Vzz_1e21_V_per_m2": -25.8, "asymmetry": 0.08, "Vzz_axis": "towards a neighbouring F", "isotope": "197Au", "quadrupole_coupling_size_MHz": 341, "highest_NQR_line_MHz": 171}, "F1": {"Vzz_1e21_V_per_m2": 15.9, "asymmetry": 0.06}, "F2": {"Vzz_1e21_V_per_m2": 24.3, "asymmetry": 0.04}}}, "structure": {"cell": {"a": 10.746, "b": 5.869, "c": 4.772, "beta": 89.87}, "sites": [["Rb", "4i", 0.3278, 0, 0.7151], ["Au", "2a", 0, 0, 0], ["F", "4i", 0.1755, 0, 0.2217], ["F", "8j", 0.0735, 0.2396, 0.7728]], "relaxed_in": "r²SCAN", "starting_structure": "a calculated one from the Alexandria database"}, "ground_state": {"method": "r²SCAN", "program": "dft", "energy_above_hull_meV_per_atom": 0, "magnetic_order": "antiferromagnetic"}, "notes_on_the_results": {"notes": ["By Löwdin's projections in the DFT code, Au's d orbitals hold 8.54 electrons, and dxy + dx²−y² − (dxz + dyz)/2 − dz² is −0.49, with z along the axis of Vzz. These counts move charge from anions to cations, so they compare only between sites with like neighbours, and to about 0.03 electron. A positive imbalance makes Vzz more positive, but uneven p orbitals, which aren't counted, often outweigh it.", "The gradient at Au is less sure than the known error says. Those of linear gold(I) were 11 to 38% too small, and those of square-planar gold(III) up to 1.9 mm/s off, most of all where the measured one is near zero.", "The remaining notes are on the crystal's structure and ground state.", "Without a U, the gap in r²SCAN of a compound with moments on an open d shell can be several times too narrow."]}, "run_times": {"this_property": ["r²SCAN single point with electric field gradients (18 atoms, 128 k-points, spin-polarised): 47 s on 4 vCPUs (Intel Xeon).", "r²SCAN single point (18 atoms, 128 k-points, spin-polarised): 35 s on 16 vCPUs (Intel Xeon).", "Together these used 12 vCPU-minutes."]}}